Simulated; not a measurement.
{"formula": "Ba2La(CO3)3F", "space_group": "P2_1/m", "property": "phonon spectrum", "method": {"name": "harmonic phonons by finite displacements in r²SCAN", "program": "The DFT code for the forces and phonopy 4.13 for the interpolation, with our own scripts for the force constants and sums", "known_error": "In our tests of r²SCAN on insulators without moments, the highest optical frequency at Γ, without any longitudinal shift, was typically 1.3% from the measured one (91 crystals) and the entropy at 298 K 1.2% (62), with nine in ten within about 6 and 4%, but one soft polar mode was 30% too low."}, "notes": ["The force constants are from frozen waves at 12 distinct wavevectors, on a superlattice that is at least 13 Å across.", "The LO–TO splitting is from Born charges and ε∞ found by perturbation theory with r²SCAN.", "The optical frequencies at Γ are without the shift of the longitudinal modes.", "The sums over the modes are given whether or not the crystal survives to each temperature, and leave out anharmonicity and thermal expansion.", "An instability between the calculated wavevectors could be missed, as could a weak one to a uniform strain.", "The Debye temperature is that of a Debye spectrum with the same mean frequency, and can lie far from the usual one, which rests on the sound waves.", "The dispersion's lines are in the reciprocal axes of the conventional cell, and run from Γ up to the wave that doubles the primitive cell. A point with * is interpolated, which is least sure for the lowest branches, and can make a real mode imaginary. At ζ = 0 the longitudinal modes have their shift for that direction. Only the lowest and the highest modes are listed, and … stands for the rest.", "Wavevectors q are in the reciprocal axes of the conventional cell.", "The remaining notes are on the crystal's structure and ground state.", "The gap in r²SCAN is typically 20 to 30% too narrow, by our tests."], "values": {"has_imaginary_modes": false, "highest_frequency_cm-1": 1552, "optical_frequencies_at_gamma_cm-1": [56, 61, 67, 68, 82, 82, 84, 97, 97, 100, 108, 111, 115, 116, 119, 128, 130, 134, 141, 146, 147, 149, 152, 154, 158, 158, 160, 166, 171, 174, 177, 177, 179, 183, 186, 189, 198, 201, 201, 205, 210, 212, 212, 215, 217, 220, 222, 231, 241, 248, 254, 268, 270, 282, 287, 302, 306, 678, 678, 681, 685, 696, 696, 697, 699, 709, 710, 724, 725, 855, 856, 859, 861, 867, 867, 1080, 1080, 1090, 1091, 1095, 1096, 1376, 1394, 1425, 1425, 1426, 1443, 1474, 1475, 1477, 1490, 1496, 1507], "highest_longitudinal_frequency_at_gamma_cm-1": 1552, "frequencies_at_zone_boundary_cm-1": {"q = (0, 0, 1/2)": [29, 31, 35, 38, 56, 59, 80, 80, 81, 82, 90, 94, 96, 100, 113, 116, 118, 128, 129, 132, 139, 141, 143, 152, 153, 155, 156, 157, 157, 162, 166, 173, 175, 178, 179, 179, 187, 189, 190, 195, 200, 205, 210, 211, 212, 216, 217, 219, 222, 230, 237, 246, 253, 268, 269, 273, 287, 289, 306, 327, 678, 678, 681, 685, 696, 696, 697, 700, 709, 710, 724, 725, 856, 857, 861, 861, 867, 869, 1080, 1080, 1090, 1091, 1096, 1096, 1376, 1394, 1426, 1426, 1443, 1445, 1475, 1477, 1477, 1490, 1504, 1507], "q = (1/2, 0, 0)": [48, 53, 59, 62, 70, 72, 74, 79, 85, 87, 88, 93, 106, 107, 109, 114, 124, 131, 137, 141, 142, 146, 147, 152, 154, 157, 158, 158, 159, 160, 163, 170, 177, 178, 180, 182, 186, 186, 190, 193, 202, 204, 204, 211, 215, 217, 220, 225, 229, 232, 238, 242, 247, 249, 252, 270, 288, 300, 310, 313, 678, 678, 680, 683, 696, 696, 697, 700, 709, 710, 719, 720, 855, 857, 859, 861, 866, 868, 1081, 1081, 1090, 1092, 1095, 1096, 1375, 1392, 1425, 1428, 1437, 1465, 1474, 1478, 1491, 1500, 1535, 1551], "q = (1/2, 0, 1/2)": [56, 56, 61, 64, 65, 70, 70, 78, 82, 85, 93, 97, 102, 109, 114, 115, 117, 125, 137, 141, 144, 145, 149, 150, 151, 152, 157, 158, 163, 165, 166, 174, 175, 179, 182, 184, 186, 188, 188, 192, 202, 203, 206, 208, 215, 218, 220, 227, 228, 228, 228, 239, 249, 255, 260, 272, 288, 297, 304, 317, 678, 678, 680, 683, 696, 696, 697, 700, 709, 710, 720, 720, 855, 856, 860, 860, 866, 869, 1081, 1081, 1090, 1092, 1095, 1096, 1375, 1392, 1425, 1428, 1433, 1464, 1474, 1478, 1491, 1500, 1546, 1547], "q = (0, 1/2, 0)": [68, 68, 74, 74, 76, 76, 81, 81, 85, 85, 90, 90, 110, 110, 117, 117, 124, 124, 140, 140, 143, 143, 153, 153, 164, 164, 166, 166, 174, 174, 178, 178, 182, 182, 186, 186, 192, 192, 200, 200, 207, 207, 208, 208, 221, 221, 226, 226, 235, 235, 239, 239, 262, 262, 272, 272, 280, 280, 298, 298, 678, 678, 684, 684, 697, 697, 704, 704, 715, 715, 727, 727, 855, 855, 858, 858, 865, 865, 1077, 1077, 1088, 1088, 1089, 1089, 1417, 1417, 1434, 1434, 1457, 1457, 1467, 1467, 1475, 1475, 1539, 1539], "q = (0, 1/2, 1/2)": [69, 69, 72, 72, 78, 78, 81, 81, 84, 84, 89, 89, 109, 109, 120, 120, 124, 124, 141, 141, 141, 141, 156, 156, 164, 164, 167, 167, 169, 169, 178, 178, 182, 182, 185, 185, 196, 196, 200, 200, 202, 202, 208, 208, 223, 223, 230, 230, 234, 234, 238, 238, 258, 258, 273, 273, 282, 282, 298, 298, 678, 678, 684, 684, 697, 697, 704, 704, 715, 715, 727, 727, 855, 855, 858, 858, 865, 865, 1077, 1077, 1088, 1088, 1089, 1089, 1417, 1417, 1433, 1433, 1455, 1455, 1469, 1469, 1478, 1478, 1537, 1537], "q = (1/2, 1/2, 0)": [75, 75, 80, 80, 84, 84, 92, 92, 94, 94, 108, 108, 115, 115, 123, 123, 127, 127, 137, 137, 144, 144, 159, 159, 160, 160, 163, 163, 172, 172, 177, 177, 182, 182, 188, 188, 190, 190, 201, 201, 208, 208, 219, 219, 221, 221, 224, 224, 236, 236, 239, 239, 250, 250, 270, 270, 276, 276, 306, 306, 677, 677, 684, 684, 695, 695, 703, 703, 713, 713, 722, 722, 855, 855, 858, 858, 865, 865, 1078, 1078, 1088, 1088, 1089, 1089, 1408, 1408, 1412, 1412, 1469, 1469, 1484, 1484, 1489, 1489, 1543, 1543], "q = (1/2, 1/2, 1/2)": [77, 77, 79, 79, 85, 85, 89, 89, 93, 93, 110, 110, 117, 117, 121, 121, 126, 126, 137, 137, 143, 143, 159, 159, 159, 159, 164, 164, 167, 167, 180, 180, 184, 184, 190, 190, 193, 193, 201, 201, 208, 208, 218, 218, 221, 221, 223, 223, 227, 227, 242, 242, 258, 258, 270, 270, 273, 273, 307, 307, 677, 677, 684, 684, 695, 695, 703, 703, 713, 713, 722, 722, 855, 855, 858, 858, 865, 865, 1078, 1078, 1088, 1088, 1089, 1089, 1408, 1408, 1412, 1412, 1468, 1468, 1483, 1483, 1491, 1491, 1543, 1543]}, "dispersion_cm-1": {"(ζ, 0, 0)": {"ζ = 0": [0, 0, 0, 56, 61, 67, 68, 82, 82, 84, 97, 97, 100, 108, 111, 115, 116, "…", 1477, 1490, 1496, 1507, 1522], "ζ = 1/4*": [28, 30, 62, 65, 68, 71, 71, 77, 78, 81, 92, 95, 101, 109, 112, "…", 1478, 1490, 1497, 1528, 1535], "ζ = 1/2": [48, 53, 59, 62, 70, 72, 74, 79, 85, 87, 88, 93, 106, 107, 109, "…", 1478, 1491, 1500, 1535, 1551]}, "(0, ζ, 0)": {"ζ = 0": [0, 0, 0, 56, 61, 67, 68, 82, 82, 84, 97, 99, 99, 108, 111, 115, 119, "…", 1475, 1490, 1496, 1507, 1543], "ζ = 1/4": [38, 47, 61, 63, 65, 69, 78, 83, 84, 94, 100, 100, 107, 111, 114, "…", 1472, 1481, 1493, 1517, 1545], "ζ = 1/2": [68, 68, 74, 74, 76, 76, 81, 81, 85, 85, 90, 90, 110, 110, 117, 117, 124, 124, 140, 140, 143, 143, 153, 153, 164, 164, 166, 166, 174, 174, "…", 1434, 1434, 1457, 1457, 1467, 1467, 1475, 1475, 1539, 1539]}, "(0, 0, ζ)": {"ζ = 0": [0, 0, 0, 56, 61, 67, 68, 82, 82, 84, 97, 97, 100, 108, 112, 115, 116, "…", 1477, 1477, 1490, 1504, 1507], "ζ = 1/4*": [15, 19, 30, 45, 53, 70, 76, 83, 83, 85, 86, 93, 96, 108, 111, "…", 1475, 1477, 1477, 1490, 1504, 1507], "ζ = 1/2": [29, 31, 35, 38, 56, 59, 80, 80, 81, 82, 90, 94, 96, 100, 113, "…", 1477, 1477, 1490, 1504, 1507]}}, "density_of_states": {"bin_width_cm-1": 100, "percent_of_modes": [12, 29, 19, 2, 0, 0, 7, 5, 6, 0, 6, 0, 0, 1, 9, 2]}, "mean_frequency_cm-1": 498, "mean_frequency_by_element_cm-1": {"Ba": 100, "La": 135, "C": 1007, "O": 488, "F": 217}, "debye_temperature_of_the_mean_frequency_K": 956, "widest_gap_cm-1": 344, "branch_groups": [{"branches": 60, "range_cm-1": [0, 333], "kinetic_energy_percent": {"O": 54, "Ba": 20}}, {"branches": 4, "range_cm-1": [677, 686], "kinetic_energy_percent": {"O": 92}}, {"branches": 8, "range_cm-1": [695, 727], "kinetic_energy_percent": {"O": 92}}, {"branches": 6, "range_cm-1": [855, 872], "kinetic_energy_percent": {"C": 78, "O": 22}}, {"branches": 2, "range_cm-1": [1077, 1081], "kinetic_energy_percent": {"O": 100}}, {"branches": 4, "range_cm-1": [1088, 1096], "kinetic_energy_percent": {"O": 100}}, {"branches": 12, "range_cm-1": [1375, 1552], "kinetic_energy_percent": {"C": 73, "O": 27}}], "zero_point_energy_meV_per_atom": 92.6, "vibrational_free_energy_meV_per_atom": {"50 K": 92, "100 K": 90, "200 K": 79, "298 K": 60, "600 K": -29, "1000 K": -197}, "vibrational_entropy_J_per_K_mol_atoms": {"50 K": 1.9, "100 K": 6.7, "200 K": 15.1, "298 K": 21.3, "600 K": 34.5, "1000 K": 45.9}, "isochoric_heat_capacity_J_per_K_mol_atoms": {"50 K": 4.2, "100 K": 9.7, "200 K": 14.3, "298 K": 16.7, "600 K": 21.1, "1000 K": 23.2}, "isochoric_specific_heat_at_298_K_J_per_g_K": 0.437, "mean_on_site_force_constant_N_per_m": {"Ba": 98, "La": 187, "C": 894, "O": 380, "F": 58}, "rms_displacement_along_one_axis_at_298_K_Å": {"Ba": 0.091, "La": 0.077, "C": 0.088, "O": 0.111, "F": 0.116}, "rms_displacement_along_one_axis_at_0_K_Å": {"Ba": 0.038, "La": 0.033, "C": 0.053, "O": 0.065, "F": 0.068}, "rms_displacement_by_axis_at_298_K_Å": {"Ba": {"a": 0.086, "b": 0.093, "c": 0.091}, "La": {"a": 0.077, "b": 0.074, "c": 0.08}, "C": {"a": 0.087, "b": 0.085, "c": 0.091}, "O": {"a": 0.108, "b": 0.101, "c": 0.117}, "F": {"a": 0.115, "b": 0.13, "c": 0.103}}}, "structure": {"cell": {"a": 6.656, "b": 5.118, "c": 13.144, "beta": 102.64}, "sites": [["Ba", "2e", 0.2152, 0.25, 0.4251], ["Ba", "2e", 0.2742, 0.25, 0.0835], ["La", "2e", 0.2262, 0.25, 0.7384], ["C", "2e", 0.6681, 0.25, 0.372], ["C", "2e", 0.7459, 0.25, 0.0718], ["C", "2e", 0.7856, 0.25, 0.7734], ["O", "2e", 0.611, 0.25, 0.799], ["O", "2e", 0.8083, 0.25, 0.3171], ["O", "2e", 0.8664, 0.25, 0.0086], ["O", "4f", 0.1221, 0.5338, 0.2375], ["O", "4f", 0.3215, 0.5322, 0.8989], ["O", "4f", 0.4016, 0.5309, 0.6039], ["F", "2e", 0.9814, 0.25, 0.5711]], "relaxed_in": "r²SCAN", "starting_structure": "a calculated one from the Materials Project"}, "ground_state": {"method": "r²SCAN", "program": "dft", "energy_above_hull_meV_per_atom": 0, "magnetic_order": "none"}, "notes_on_the_results": {"notes": ["The zone's boundary is listed only where a wave doubles the cell. The softest mode there has 43% of its kinetic energy on Ba, 26% on La and 21% on O, and moves the atoms mostly along a."]}, "run_times": {"this_property": ["r²SCAN single point (32 atoms, 32 k-points): 35 s on 4 vCPUs (AMD EPYC).", "r²SCAN single point, 241 runs: from 11 s (32 atoms, 32 k-points) to 49 s (64 atoms, 16 k-points) on 16 vCPUs (AMD EPYC), summing to 94 min.", "r²SCAN single point, 96 runs (128 atoms): from 28 s (2×2×2 k-mesh) to 2.4 min (8 k-points) on 16 vCPUs, summing to 69 min.", "r²SCAN DFPT permittivity and Born charges with their ground state (32 atoms, 24 k-points, further k-points of its own for the field's response): 18 s on 16 vCPUs (AMD EPYC).", "phonopy, phonon spectrum and thermal properties from given force constants (32 atoms): 12 s on 4 vCPUs (AMD EPYC).", "phonopy, phonon density of states from given force constants (32 atoms): 7 s on 4 vCPUs (AMD EPYC).", "phonopy, phonon dispersion from given force constants (32 atoms): 3 s on 4 vCPUs (AMD EPYC).", "Together these used 44 vCPU-hours."]}}